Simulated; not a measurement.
{"title": "First ligand exchange, on α-cristobalite SiO₂(101) with 4.9 single silanols per nm²: As(NMe₂)₃ binds at O–H and loses NMe₂ as HNMe₂", "sort": "first ligand exchange", "process": "Steps of this sort occur in a precursor's half-cycle of atomic layer deposition. These molecules and this surface are one of many combinations that were calculated for comparison, and need not be a working process.", "equation": "O–H* + As(NMe₂)₃ → O–As(NMe₂)₂* + HNMe₂", "notation": "A star marks what is bound to the surface. NMe₂ is dimethylamido.", "surface": "α-cristobalite SiO₂(101) with 4.9 single silanols per nm²", "molecules": ["As(NMe₂)₃, tris(dimethylamino)arsine", "HNMe₂, dimethylamine"], "series": [{"series": "on several surfaces: As(NMe₂)₃ binds at X–H and loses NMe₂ as HNMe₂", "what_changes": "the surface", "here": "α-cristobalite SiO₂(101) with 4.9 single silanols per nm²"}, {"series": "on α-cristobalite SiO₂(101) with 4.9 single silanols per nm²: M(NMe₂)₃ binds at O–H and loses NMe₂ as HNMe₂", "what_changes": "the central atom M", "here": "As"}, {"series": "on α-cristobalite SiO₂(101) with 4.9 single silanols per nm²: AsL₃ binds at O–H and loses L as HL", "what_changes": "the ligand L", "here": "NMe₂"}], "method": {"slab": "The slab was cut from the bulk crystal, with two sheets of tetrahedra. Its lowest layers are held at the bulk's places, and their cut bonds are capped with H. Its top was annealed with the learned potential PET-MAD-S 1.6, and r²SCAN+rVV10 then chose among several forms. The cell has r²SCAN+rVV10's own lattice constants. For this record DFT relaxed all but the 40 held atoms of the slab's 112 (Si₃₂H₁₆O₆₄), in a periodic cell of 12.86 by 12.86 Å at 99° (1.63 nm²) that is 27.5 Å high. Any DFT that went into making the slab beforehand, as for its lattice constants, was done in our DFT code, another plane-wave PAW code.", "dft": "Plane-wave PAW DFT in VASP 6.6.1, with a cutoff of 500 eV, the Γ point alone, Gaussian smearing of 0.01 eV and a dipole correction. Each gas is one molecule in a box, at the same cutoff. The PAW datasets are VASP's As_d, C_GW_new, H_GW, N_GW_new, O_GW_new and Si, whose projectors are applied in real space on slabs. Structures were converged on r²SCAN+rVV10's own forces, to 0.03 eV/Å unless a doubt says otherwise, by our optimiser, in which a learned potential only chooses the next point. Each energy is then a single point from a fresh start, with its total moment held at a whole number. Where a closed shell on a slab had orbitals that polarise easily, or a narrow gap, a start with opposed moments was tried too, and a triplet if that won, if the gap was narrow or, in r²SCAN+rVV10, if one atom had filled and empty levels close together. A molecule with a small gap was tried at other total moments. Other methods began from r²SCAN+rVV10's moments, and on a slab kept an open shell's total. The lowest state is given, and that search can miss a lower one. The values in HSE06-D3(BJ), rev-vdW-DF2 and RPBE are such single points on r²SCAN+rVV10's structures, and not those methods' own minima or saddles. RPBE has no dispersion term, so can put a state that dispersion binds, as it does a large adsorbed molecule, far too high. Short launches in RPBE start each run, seed its spins, and print the charges of r²SCAN+rVV10's orbitals, which they then hold still. Their energies and forces, of which VASP can warn, aren't used.", "search": "Paths were searched with the potential PET-MAD (PET-MAD-S 1.6, learned from r²SCAN without spin), with D3(BJ) added. From 8 choices of reacting atoms it relaxed 221 poses with the bonds half made, tried to climb from 43 of them to saddles, and drove the bonds from 20 other starts, and found 11 paths, repeats included. The choices were of these sorts: at an OH bonded to one Si, with that group's own hydrogen; at an OH bonded to one Si, whose proton is passed on by an OH bonded to one Si. A second learned potential made 163 further searches for saddles and relaxed 200 poses of the adsorbed gas. 5 of the lowest paths were then tried in DFT. The record gives one that runs downhill from the gas if there is one, and otherwise the lowest, preferring those without side reactions. Each saddle has a negative curvature in DFT, and was followed down on both sides. A lower path, or another reaction altogether, may exist. Any barrier between the gas and the path's start wasn't searched for in DFT.", "clusters": "A value “on a cluster” is the slab's in HSE06-D3(BJ), plus the named method's less HSE06-D3(BJ)'s on C6H22AsN3OSi, which is cut from each structure around the reacting atoms, with H on its 3 cut bonds. A gas is its own cluster. Those runs are PySCF's, all-electron and scalar-relativistic (X2C), with density fitting and no counterpoise correction. The functionals are in x2c-TZVPPall with added diffuse functions, and the VV10 and rVV10 terms are evaluated on densities that were converged without them. Whatever the cluster leaves out, such as most of a molecule's binding by dispersion, stays the hybrid's. As a test of the cut, the change from r²SCAN+rVV10 to HSE06-D3(BJ) in the reaction energy differs by 0.11 eV between cluster and slab, or 17% of that value. In six other cases, ωB97M-V's values on a cluster lay a mean 0.07 eV (6%) from its values on the whole slab in our DFT code, mostly binding more, and 0.19 eV (25%) for one adsorption.", "zero_point_terms": "They are harmonic, from the vibrations of 15 atoms at and around the reacting bonds, with all the others held. Each is for r²SCAN+rVV10's own states, and needn't suit a method whose value is between others. None is given for a value whose free molecule isn't wholly among those atoms. DFT's are from central differences of 0.03 Å, which soften the turning of an X–H, so that a free H₂'s or HF's reads up to about 200i cm⁻¹. "}, "known_errors": ["This sort of step missed our check against measurements. Against 4 measured apparent activation energies, of silanes with silica's OH and of water with Al–CH₃, with zero-point terms added, r²SCAN+rVV10 was off by 0.27 eV on average (31% of their mean size), and too low in 2. On the same structures the error was 0.26 eV (30%) in HSE06-D3(BJ), 0.28 eV (33%) in rev-vdW-DF2, 0.48 eV (56%) in RPBE. Of 5 differences over 0.3 eV between those cases, r²SCAN+rVV10 had the right sign in 3, and was off by 0.45 eV (55%) on average. One reference was measured in supercritical CO₂, and one is our slope through two measured rates. No barrier of a metal precursor, or on a nitride, was checked. As a rough test of energies, one molecule's ligand exchanges in r²SCAN+rVV10 released this share of a whole cycle's measured heat, which includes the film's condensation: 72% for Al₂O₃. These checks, and any counts of repeated searches, are from calculations in our DFT code, another code. On our DFT code's structures for 81 cases, VASP's barriers and energies differed from that code's by a mean 0.016 eV in r²SCAN+rVV10 (1.4% of their mean size), by 0.009 eV or less in HSE06-D3(BJ) and RPBE (under 1%), and by 0.031 eV in rev-vdW-DF2 (3%). In the 38 quickest of 64 cases that were repeated whole, r²SCAN+rVV10's values differed by a median 0.013 eV (1%). But three of those searches ended with another path or site, and had values up to fourfold, or 1.5 eV, apart.", "In 97 random steps of this kind, searched with one potential, a second search with twice the tries found a path more than 0.1 eV lower, or one with no barrier, in 16, where barriers averaged 0.9 eV. Three slower ones hadn't ended, and neither search can find a mechanism that wasn't among its routes.", "In our DFT code, a finer k-mesh moved barriers and reaction energies by under 0.01 eV on average (under 1%), and by 0.17 eV at most.", "Energies are electronic ones, extrapolated to no smearing, with no zero-point, thermal or entropy terms and no spin–orbit coupling. They hold for this slab and coverage, and the slab's size wasn't varied for this case."], "doubts": ["Some of these results are doubtful; see the notes after them."], "reacting_bonds": {"site_and_mechanism": "at an OH bonded to one Si, with that group's own hydrogen", "bonds_to_form": ["H102–N115", "As113–O98"], "bonds_to_break": ["O98–H102"], "bonds_free_to_break_or_stay": ["As113–N115"]}, "outcome": "One saddle was found on the path.", "values": [{"quantity": "barrier", "definition": "The energy of the saddle less that of intermediate 1. In ωB97M-V on a cluster, another of the path's saddles or minima gives a larger value, which is the one given.", "eV": null}, {"quantity": "saddle's energy from the gas", "definition": "The energy of the saddle less that of the reactants apart. It's negative where the saddle lies below the gas's level.", "eV": null}, {"quantity": "reverse barrier", "definition": "The energy of the saddle less that of the path's end.", "eV": null}, {"quantity": "largest rise", "definition": "Each method's own largest rise from one state to a later one, between the reactants and the products, among the states that it calculated. In r²SCAN+rVV10 it's from intermediate 1 to the saddle.", "eV": null}, {"quantity": "adsorption energy", "definition": "The energy of the adsorbed complex less that of the reactants apart. It's negative where the gas binds, before it reacts. Only places near the reacting sites were searched.", "eV": {"r²SCAN+rVV10": -0.98, "HSE06-D3(BJ)": -1.0, "rev-vdW-DF2": -0.9, "RPBE": 0.27, "ωB97M-V on a cluster": -1.01}, "agreement": "The slab's 3 methods with dispersion agree on the sign, and span 0.10 eV, or 10% of r²SCAN+rVV10's value. RPBE, without dispersion, has the opposite sign to r²SCAN+rVV10."}, {"quantity": "reaction energy", "definition": "The energy of the products apart less that of the reactants apart. It's negative where the step releases energy. The surface after was relaxed from this path's end, and may not be in its lowest form.", "eV": {"r²SCAN+rVV10": -0.65, "HSE06-D3(BJ)": -0.72, "rev-vdW-DF2": -0.57, "RPBE": -0.22, "ωB97M-V on a cluster": -0.72}, "agreement": "The slab's 3 methods with dispersion agree on the sign, and span 0.15 eV, or 23% of r²SCAN+rVV10's value. RPBE, without dispersion, has the same sign as r²SCAN+rVV10."}, {"quantity": "reaction energy to the lowest product found", "definition": "The same equation's energy, to the lowest product of a separate search over sites and conformers, which a learned potential proposed and DFT relaxed. No path to that product was calculated. This case's series take this value. Its route or site, before it relaxed: at an OH bonded to one Si, with that group's own hydrogen. In it O98 is bonded to Si74 and As113; As113 is bonded to O98, N115 and N133.", "eV": {"r²SCAN+rVV10": -0.94, "HSE06-D3(BJ)": -1.03, "rev-vdW-DF2": -0.91, "RPBE": -0.38}, "agreement": "The slab's 3 methods with dispersion agree on the sign, and span 0.12 eV, or 13% of r²SCAN+rVV10's value. RPBE, without dispersion, has the same sign as r²SCAN+rVV10."}, {"quantity": "reaction energy before anything leaves", "definition": "The energy of the path's end less that of the reactants apart.", "eV": {"r²SCAN+rVV10": -1.04, "HSE06-D3(BJ)": -1.11, "rev-vdW-DF2": -0.93, "RPBE": -0.05, "ωB97M-V on a cluster": -1.1}, "agreement": "The slab's 3 methods with dispersion agree on the sign, and span 0.18 eV, or 17% of r²SCAN+rVV10's value. RPBE, without dispersion, has the same sign as r²SCAN+rVV10."}, {"quantity": "desorption energy of what leaves", "definition": "The energy of the products apart less that of the path's end. It includes the surface's relaxation afterwards, and no barrier to it was searched for.", "eV": {"r²SCAN+rVV10": 0.4, "HSE06-D3(BJ)": 0.39, "rev-vdW-DF2": 0.36, "RPBE": -0.17, "ωB97M-V on a cluster": 0.38}, "agreement": "The slab's 3 methods with dispersion agree on the sign, and span 0.04 eV, or 10% of r²SCAN+rVV10's value. RPBE, without dispersion, has the opposite sign to r²SCAN+rVV10.", "zero_point_term_to_add_eV": {"r²SCAN+rVV10": -0.03}}], "notes": ["O98–H102 parted between the path's start and intermediate 1, along a rough scan that rose by 0.02 eV at most and stayed below the highest saddle.", "Where two minima follow each other on the path, the saddle between them wasn't located. They can differ in conformation or in bonding.", "No rate is given, since the barrier or the vibrations that were calculated don't support one.", "HSE06-D3(BJ)'s exact exchange is on VASP's coarser grid (PRECFOCK = Fast). "], "states": {"about": "All of these are r²SCAN+rVV10's, unless a key names another method. An atom's number is its place in the cell, and a bonded neighbour is any atom within about 1.3 times the sum of the covalent radii, which at a saddle can be a mere contact. Energies count from the surface before the step, with any arriving gas far away. An imaginary wavenumber is from DFT's curvature along a direction that the optimiser's model gave, so its size is roughly a lower limit. Stiff vibrations are the harmonic ones above 1300 cm⁻¹, of the atoms around the reacting bonds alone. A slab's gap and edges are those of the whole thin slab at its k-points, surface states and underside included, so they aren't the material's own. Where a molecule has no bound empty level, its LUMO is a state of its box. The dipole is the whole cell's, and is positive where its positive end is on top. Bader's charges are from VASP's smooth valence density, in basins that critic2 found, and in tests lay up to 0.23 e from those of our DFT code (about 6% of Si's, and 10% of H's). ", "in_order": [{"state": "the surface before the step", "is": "a minimum", "lengths_Å": {"O98–H102": 0.97}, "stiff_vibrations_per_cm": [3706], "bonded_neighbours_Å": {"O98": "H102 0.97, Si74 1.63", "H102": "O98 0.97"}, "bader_charges_e": {"O98": -1.5, "H102": 0.7}, "gap_eV": {"r²SCAN+rVV10": 6.71, "HSE06-D3(BJ)": 7.75}, "band_edges_from_the_vacuum_eV": {"r²SCAN+rVV10": {"highest_filled": -8.31, "lowest_empty": -1.6}, "HSE06-D3(BJ)": {"highest_filled": -9.2, "lowest_empty": -1.44}}, "dipole_e_Å": -0.1}, {"state": "the arriving gas", "is": "a molecule of AsC₆H₁₈N₃", "lengths_Å": {"As113–N115": 1.86}, "bonded_neighbours_Å": {"As113": "N133 1.86, N115 1.86, N124 1.88", "N115": "C116 1.45, C114 1.45, As113 1.86"}, "bader_charges_e": {"As113": 1.42, "N115": -1.28}, "homo_lumo_gap_eV": {"r²SCAN+rVV10": 4.43, "HSE06-D3(BJ)": 4.86}}, {"state": "the adsorbed complex", "is": "a minimum off the path, the lowest that was found with the gas whole, which may lie at another site", "energy_eV": -0.98, "lengths_Å": {"As113–N115": 1.87, "N124–H109": 1.58, "C123–H109": 2.31}, "bonded_neighbours_Å": {"H109": "O105 1.04", "As113": "N133 1.82, N115 1.87, N124 1.94", "N115": "C116 1.46, C114 1.46, As113 1.87", "C123": "H127 1.09, H126 1.10, H128 1.10, N124 1.46", "N124": "C125 1.46, C123 1.46, As113 1.94"}, "bader_charges_e": {"H109": 0.65, "As113": 1.46, "N115": -1.22, "C123": 0.36, "N124": -1.22, "sum over the atoms from the gas": 0.13}, "gap_eV": {"r²SCAN+rVV10": 4.02, "HSE06-D3(BJ)": 4.75}, "dipole_e_Å": 0.38}, {"state": "the path's start", "is": "a minimum", "energy_eV": -0.64, "lengths_Å": {"H102–N115": 3.61, "As113–O98": 3.56, "O98–H102": 0.97, "As113–N115": 1.87}}, {"state": "intermediate 1", "is": "a minimum", "energy_eV": -1.01, "lengths_Å": {"H102–N115": 1.13, "As113–O98": 3.48, "O98–H102": 1.4, "As113–N115": 2.03}, "bonded_neighbours_Å": {"O98": "Si74 1.58", "H102": "N115 1.13", "As113": "N133 1.81, N124 1.86, N115 2.03", "N115": "H102 1.13, C116 1.47, C114 1.47, As113 2.03"}, "bader_charges_e": {"O98": -1.53, "H102": 0.58, "As113": 1.45, "N115": -1.24}, "gap_eV": {"r²SCAN+rVV10": 4.3, "HSE06-D3(BJ)": 5.11}, "dipole_e_Å": 0.89}, {"state": "the saddle", "is": "a saddle", "lengths_Å": {"H102–N115": 1.02, "As113–O98": 2.23, "O98–H102": 2.1, "As113–N115": 2.93}, "angles_deg": {"O98–H102–N115": 123, "As113–N115–H102": 78, "H102–O98–As113": 84, "N115–As113–O98": 64}, "bonded_neighbours_Å": {"O98": "Si74 1.60, As113 2.23", "H102": "N115 1.02", "As113": "N124 1.82, N133 1.83, O98 2.23", "N115": "H102 1.02, C116 1.45, C114 1.45"}, "bader_charges_e": {"O98": -1.46, "H102": 0.48, "As113": 1.44, "N115": -1.19}, "gap_eV": {"r²SCAN+rVV10": 3.01, "HSE06-D3(BJ)": 3.96}, "dipole_e_Å": 0.55}, {"state": "the path's end", "is": "a minimum", "energy_eV": -1.04, "lengths_Å": {"H102–N115": 1.01, "As113–O98": 1.88, "O98–H102": 4.77, "As113–N115": 5.81}, "bonded_neighbours_Å": {"O98": "Si74 1.62, As113 1.88", "H102": "N115 1.01", "As113": "N133 1.80, N124 1.86, O98 1.88", "N115": "H102 1.01, C116 1.45, C114 1.45"}, "bader_charges_e": {"O98": -1.45, "H102": 0.42, "As113": 1.54, "N115": -1.15}, "gap_eV": {"r²SCAN+rVV10": 3.78, "HSE06-D3(BJ)": 4.73}, "dipole_e_Å": 0.14}, {"state": "the surface after the step", "is": "a minimum", "lengths_Å": {"As113–O98": 1.88}, "bonded_neighbours_Å": {"O98": "Si74 1.62, As113 1.88", "As113": "N133 1.80, N124 1.87, O98 1.88"}, "bader_charges_e": {"O98": -1.45, "As113": 1.54}, "gap_eV": {"r²SCAN+rVV10": 4.15, "HSE06-D3(BJ)": 4.97}, "band_edges_from_the_vacuum_eV": {"r²SCAN+rVV10": {"highest_filled": -5.34, "lowest_empty": -1.19}, "HSE06-D3(BJ)": {"highest_filled": -5.98, "lowest_empty": -1.0}}, "dipole_e_Å": 0.3}, {"state": "the leaving gas", "is": "a molecule of C₂H₇N", "lengths_Å": {"H102–N115": 1.01}, "bonded_neighbours_Å": {"H102": "N115 1.01", "N115": "H102 1.01, C114 1.45, C116 1.45"}, "bader_charges_e": {"H102": 0.4, "N115": -1.14}, "homo_lumo_gap_eV": {"r²SCAN+rVV10": 5.13, "HSE06-D3(BJ)": 5.61}}]}, "structures": {"about": "Positions in Å of the reacting groups and the atoms that hold them, with the vacuum along +z. The slab is periodic in its plane, so two bonded atoms may be printed a cell apart. The minima and saddles are r²SCAN+rVV10's.", "the path's start": "Si74 1.18 10.68 12.38; O98 1.43 11.38 13.83; H102 2.29 11.22 14.25; As113 1.61 8.42 15.81; C114 3.87 9.25 17.18; N115 2.42 9.25 17.27; C116 1.96 8.98 18.62; H117 4.18 9.36 16.13; H118 4.29 10.09 17.75; H119 4.32 8.32 17.56; H120 2.36 8.03 19.01; H121 0.87 8.92 18.64; H122 2.29 9.78 19.29; C123 -0.40 10.27 16.50; N124 -0.13 8.85 16.37; C125 -1.17 8.20 15.58; H126 -1.31 10.41 17.09; H127 0.43 10.77 17.01; H128 -0.55 10.78 15.53; H129 -1.26 8.62 14.56; H130 -0.98 7.13 15.51; H131 -2.14 8.35 16.07; C132 0.77 6.05 17.30; N133 1.45 6.62 16.16; C134 2.39 5.73 15.52; H135 0.10 6.79 17.74; H136 0.15 5.19 16.98; H137 1.47 5.69 18.07; H138 1.88 4.84 15.12; H139 2.88 6.23 14.69; H140 3.17 5.37 16.22", "the saddle": "Si74 1.14 10.64 12.46; O98 1.13 11.24 13.94; H102 2.71 11.30 15.33; As113 0.36 9.60 15.24; C114 3.78 10.67 16.94; N115 2.57 11.18 16.33; C116 2.15 12.46 16.89; H117 4.03 9.70 16.50; H118 4.64 11.34 16.83; H119 3.61 10.51 18.01; H120 1.92 12.33 17.96; H121 1.25 12.80 16.39; H122 2.92 13.24 16.81; C123 -1.29 11.95 15.49; N124 -0.83 10.70 16.07; C125 -1.77 10.17 17.04; H126 -1.35 12.72 16.27; H127 -0.60 12.27 14.71; H128 -2.29 11.83 15.06; H129 -2.79 10.18 16.62; H130 -1.53 9.14 17.32; H131 -1.78 10.79 17.95; C132 0.95 9.12 18.07; N133 0.79 8.62 16.73; C134 1.47 7.37 16.47; H135 0.70 10.18 18.11; H136 0.30 8.58 18.78; H137 1.99 8.99 18.41; H138 1.02 6.56 17.06; H139 1.37 7.10 15.41; H140 2.54 7.43 16.72", "the path's end": "Si74 1.19 10.58 12.42; O98 1.33 11.12 13.95; H102 5.20 13.02 15.98; As113 0.61 10.11 15.36; C114 5.92 14.90 16.24; N115 4.90 13.88 16.43; C116 3.64 14.28 15.85; H117 6.87 14.54 16.63; H118 6.06 15.17 15.18; H119 5.64 15.80 16.78; H120 3.23 15.14 16.38; H121 2.91 13.45 15.94; H122 3.72 14.57 14.78; C123 -0.46 12.55 15.99; N124 0.59 11.64 16.43; C125 0.48 11.38 17.86; H126 -0.28 13.55 16.42; H127 -0.43 12.65 14.90; H128 -1.47 12.23 16.29; H129 -0.51 11.02 18.17; H130 1.22 10.65 18.17; H131 0.68 12.32 18.40; C132 3.24 10.01 16.54; N133 2.04 9.32 16.10; C134 2.18 7.88 15.95; H135 3.09 11.09 16.50; H136 3.48 9.74 17.58; H137 4.10 9.73 15.92; H138 2.40 7.42 16.92; H139 1.26 7.45 15.57; H140 3.00 7.63 15.26"}, "notes_on_the_results": {"doubts": ["Another proposed path, which might be lower, came to nothing in DFT. What stays took another site.", "One of the potential's lowest adsorbed complexes reacted as DFT relaxed it, by this step or another, so there may be a way with no barrier, or a deeper well before the saddle."]}, "run_times": ["search for the step's paths with the learned potential PET-MAD and D3(BJ) (140 atoms): 11,776 s on 16 vCPUs (AMD EPYC).", "first guesses at the step's saddles with the learned potential PET-MAD and D3(BJ) (140 atoms): 556 s on 16 vCPUs (AMD EPYC).", "searches for saddles and their ends with a learned potential, and not DFT, 3 runs (140 atoms): 26 to 284 s each on one shared H100.", "relaxations with a learned potential, and not DFT, 2 runs (130 to 140 atoms): 27 to 51 s each on one shared H100.", "checks of the proposed structures with the learned potential PET-MAD and D3(BJ), 2 runs (140 atoms): 72 to 313 s each on 8 vCPUs (AMD EPYC, Intel Xeon).", "search for the lowest product with the learned potential PET-MAD and D3(BJ) (140 atoms): 766 s on 16 vCPUs (AMD EPYC).", "single points of a molecule or a capped cluster in HSE06-D3(BJ), ωB97M-V, r²SCAN+rVV10, in a triple-zeta basis, in PySCF, 4 runs (6 to 28 atoms): 28 to 315 s each on 8 vCPUs (AMD EPYC, Intel Xeon).", "single points of a molecule or a capped cluster in HSE06-D3(BJ), ωB97M-V, r²SCAN+rVV10, in a triple-zeta basis, in PySCF, 4 runs (34 atoms): 279 to 418 s each on 16 vCPUs (AMD EPYC, Intel Xeon)."]}